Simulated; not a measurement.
{"series": "F, at the vacancy that O143 leaves in a stack of SiO₂ on relaxed Si₀.₇₅Ge₀.₂₅(001), and in stacks of the same bonding, by the channel's share of Ge", "what_changes": "the channel's share of Ge", "about": "These values are gathered from the members' own records, and the series may have further members that aren't given here. A pair of members is compared in the methods that have both. The methods disagree on it if two put it in opposite orders, each by more than any stated margin, and it's otherwise too close to tell if one is within that margin. Signs are counted likewise. A percentage is null where the mean size is within the margin. Agreement between methods doesn't show that they're right.", "quantities": [{"quantity": "the binding energy against the free atoms or radicals, in eV, with the Fermi level at mid-gap in the material that each member names", "methods_and_checks": [{"for": ["50%: a vacancy of O, with Si₀.₅Ge₀.₅"], "about": "Plane-wave PAW DFT, with waves that fade out about a cutoff of 510 eV and end at 561, the one k-point (¼, ¼, ¼) and 0.01 eV of Gaussian smearing. The meta-GGA r²SCAN and the screened hybrid HSE06 each relaxed all the atoms, at a fixed lattice. The learned potential PET-MAD proposed the forms. Each defect is in its lowest held charge, and a group such as OH is whole unless a note says otherwise. A layer's band edges are calculated apart, in the same functional on a k-mesh, and lined up by the potential at its inner atoms. They are the bulk material's, and lack a thin layer's confinement, though a monolayer's are those of the lone sheet. A crystal's have r²SCAN's shift from spin–orbit coupling, which nothing else has, and a glass's lie in the tails of its bands. Against 10 measured activation energies of H₂'s reaction with dangling bonds and of the H's loss, with zero-point terms, HSE06 was 0.35 eV off on average (16% of their size). That missed our marks, but beat predicting no change between like cases. The others' mean misses were: HISS 0.36 eV (17%), r²SCAN 0.39 eV (18%). At the Si and Ge of a channel, its barriers counted from H₂ in the gas were on average 0.33 eV too low (21%), and its energies to free an H atom 0.48 eV too high (18%). Some of the measured barriers count from H₂ dissolved in the oxide, which could move that first error by 0.1 eV (6%) either way. Those are all in Si, SiGe, SiC or SiO₂, and no other material's, passivant's or step's energy was checked. r²SCAN's anharmonic X–H stretches were on average 2.6% from 12 measured ones, some of them on free surfaces. That failed our check, as it did no better between like cases than predicting no change. Against 10 measured levels of dangling bonds at Si and SiC under SiO₂, HSE06 was 0.58 eV off on average (28% of the gap). That failed our check, as it did no better between like cases than predicting no change. On Si its +1/0 levels were on average 0.31 eV too low (28%), and its 0/−1 levels 0.13 eV too high (12%). On SiC those of a C adatom over a second-layer C, which may not be the measured centre, were 2.01 eV too high (62%). Against 46 measured levels of main-group defects in bulk crystals, placed in the middle of such stacks' channels, HSE06 gave a value for 43, and was 0.13 eV off on average (7% of the gap). That missed our marks, but beat predicting no change between like cases. Against 24 measured levels of transition metals placed likewise, HSE06 was 0.18 eV off on average (13% of the gap). That passed our check. Against 9 measured levels in insulators, which are less surely assigned, HSE06 gave a value for 7, and was 0.54 eV off on average (8% of the insulator's calculated gap), mostly too low. That missed our marks, but beat predicting no change between like cases. Against 36 measured valence offsets at insulators, HSE06 was 0.73 eV off on average (36% of their size), mostly too low. That missed our marks, but beat predicting no change between like cases. HSE06's isotropic hyperfine couplings were a median of 22% from 9 measured ones. That missed our marks, but beat predicting no change between like cases. For SiO₂ on relaxed Si₀.₅Ge₀.₅(001), the HSE06 barrier for electrons from Si₀.₅Ge₀.₅ into amorphous SiO₂, as a mean over its interfaces, is 0.82 eV (27%) under one laboratory's measurement. "}, {"for": ["75%: a vacancy of O, with Si₀.₂₅Ge₀.₇₅"], "about": "Plane-wave PAW DFT, with waves that fade out about a cutoff of 510 eV and end at 561, the one k-point (¼, ¼, ¼) and 0.01 eV of Gaussian smearing. The meta-GGA r²SCAN and the screened hybrid HSE06 each relaxed all the atoms, at a fixed lattice. The learned potential PET-MAD proposed the forms. Each defect is in its lowest held charge, and a group such as OH is whole unless a note says otherwise. A layer's band edges are calculated apart, in the same functional on a k-mesh, and lined up by the potential at its inner atoms. They are the bulk material's, and lack a thin layer's confinement, though a monolayer's are those of the lone sheet. A crystal's have r²SCAN's shift from spin–orbit coupling, which nothing else has, and a glass's lie in the tails of its bands. Against 10 measured activation energies of H₂'s reaction with dangling bonds and of the H's loss, with zero-point terms, HSE06 was 0.35 eV off on average (16% of their size). That missed our marks, but beat predicting no change between like cases. The others' mean misses were: HISS 0.36 eV (17%), r²SCAN 0.39 eV (18%). At the Si and Ge of a channel, its barriers counted from H₂ in the gas were on average 0.33 eV too low (21%), and its energies to free an H atom 0.48 eV too high (18%). Some of the measured barriers count from H₂ dissolved in the oxide, which could move that first error by 0.1 eV (6%) either way. Those are all in Si, SiGe, SiC or SiO₂, and no other material's, passivant's or step's energy was checked. r²SCAN's anharmonic X–H stretches were on average 2.6% from 12 measured ones, some of them on free surfaces. That failed our check, as it did no better between like cases than predicting no change. Against 10 measured levels of dangling bonds at Si and SiC under SiO₂, HSE06 was 0.58 eV off on average (28% of the gap). That failed our check, as it did no better between like cases than predicting no change. On Si its +1/0 levels were on average 0.31 eV too low (28%), and its 0/−1 levels 0.13 eV too high (12%). On SiC those of a C adatom over a second-layer C, which may not be the measured centre, were 2.01 eV too high (62%). Against 46 measured levels of main-group defects in bulk crystals, placed in the middle of such stacks' channels, HSE06 gave a value for 43, and was 0.13 eV off on average (7% of the gap). That missed our marks, but beat predicting no change between like cases. Against 24 measured levels of transition metals placed likewise, HSE06 was 0.18 eV off on average (13% of the gap). That passed our check. Against 9 measured levels in insulators, which are less surely assigned, HSE06 gave a value for 7, and was 0.54 eV off on average (8% of the insulator's calculated gap), mostly too low. That missed our marks, but beat predicting no change between like cases. Against 36 measured valence offsets at insulators, HSE06 was 0.73 eV off on average (36% of their size), mostly too low. That missed our marks, but beat predicting no change between like cases. HSE06's isotropic hyperfine couplings were a median of 22% from 9 measured ones. That missed our marks, but beat predicting no change between like cases. For SiO₂ on relaxed Si₀.₂₅Ge₀.₇₅(001), the HSE06 barrier for electrons from Si₀.₂₅Ge₀.₇₅ into amorphous SiO₂, as a mean over its interfaces, is 0.81 eV (26%) under one laboratory's measurement. On SiO₂ on relaxed Si₀.₂₅Ge₀.₇₅(001): The alloy's order has two planes of pure Ge and two of half Ge in turn, which a trend with depth will follow."}], "members": [{"member": "50%: a vacancy of O, with Si₀.₅Ge₀.₅", "note": "At mid-gap HSE06 has the charge 0 when bare, and +1 with the passivant.", "HSE06": 3.71, "HISS": 3.88, "r²SCAN": 3.92}, {"member": "75%: a vacancy of O, with Si₀.₂₅Ge₀.₇₅", "note": "At mid-gap HSE06 has the charge 0 when bare, and −1 with the passivant.", "HSE06": 3.72, "HISS": 3.87, "r²SCAN": 3.99}], "agreement": {"margin": 0.05, "all methods": {"on_each_member's_sign": {"agree": 2, "disagree": 0}, "on_each_pair's_order": {"agree": 0, "disagree": 0, "too_close_to_tell": 1}}, "HISS against HSE06": {"on_each_member's_sign": {"agree": 2, "disagree": 0}, "on_each_pair's_order": {"agree": 0, "disagree": 0, "too_close_to_tell": 1}, "mean_difference": 0.16, "mean_absolute_difference_as_percent_of_the_mean_size": 4.3, "mean_absolute_difference_in_changes_between_members_as_percent_of_their_mean_size": null}, "r²SCAN against HSE06": {"on_each_member's_sign": {"agree": 2, "disagree": 0}, "on_each_pair's_order": {"agree": 0, "disagree": 0, "too_close_to_tell": 1}, "mean_difference": 0.24, "mean_absolute_difference_as_percent_of_the_mean_size": 6.5, "mean_absolute_difference_in_changes_between_members_as_percent_of_their_mean_size": null}}}, {"quantity": "the energy that passivation takes up, in eV, with atoms exchanged with their elements and the Fermi level at mid-gap in the material that each member names", "methods_and_checks": [{"for": ["50%: a vacancy of O, with Si₀.₅Ge₀.₅"], "about": "Plane-wave PAW DFT, with waves that fade out about a cutoff of 510 eV and end at 561, the one k-point (¼, ¼, ¼) and 0.01 eV of Gaussian smearing. The meta-GGA r²SCAN and the screened hybrid HSE06 each relaxed all the atoms, at a fixed lattice. The learned potential PET-MAD proposed the forms. Each defect is in its lowest held charge, and a group such as OH is whole unless a note says otherwise. A layer's band edges are calculated apart, in the same functional on a k-mesh, and lined up by the potential at its inner atoms. They are the bulk material's, and lack a thin layer's confinement, though a monolayer's are those of the lone sheet. A crystal's have r²SCAN's shift from spin–orbit coupling, which nothing else has, and a glass's lie in the tails of its bands. Against 10 measured activation energies of H₂'s reaction with dangling bonds and of the H's loss, with zero-point terms, HSE06 was 0.35 eV off on average (16% of their size). That missed our marks, but beat predicting no change between like cases. The others' mean misses were: HISS 0.36 eV (17%), r²SCAN 0.39 eV (18%). At the Si and Ge of a channel, its barriers counted from H₂ in the gas were on average 0.33 eV too low (21%), and its energies to free an H atom 0.48 eV too high (18%). Some of the measured barriers count from H₂ dissolved in the oxide, which could move that first error by 0.1 eV (6%) either way. Those are all in Si, SiGe, SiC or SiO₂, and no other material's, passivant's or step's energy was checked. r²SCAN's anharmonic X–H stretches were on average 2.6% from 12 measured ones, some of them on free surfaces. That failed our check, as it did no better between like cases than predicting no change. Against 10 measured levels of dangling bonds at Si and SiC under SiO₂, HSE06 was 0.58 eV off on average (28% of the gap). That failed our check, as it did no better between like cases than predicting no change. On Si its +1/0 levels were on average 0.31 eV too low (28%), and its 0/−1 levels 0.13 eV too high (12%). On SiC those of a C adatom over a second-layer C, which may not be the measured centre, were 2.01 eV too high (62%). Against 46 measured levels of main-group defects in bulk crystals, placed in the middle of such stacks' channels, HSE06 gave a value for 43, and was 0.13 eV off on average (7% of the gap). That missed our marks, but beat predicting no change between like cases. Against 24 measured levels of transition metals placed likewise, HSE06 was 0.18 eV off on average (13% of the gap). That passed our check. Against 9 measured levels in insulators, which are less surely assigned, HSE06 gave a value for 7, and was 0.54 eV off on average (8% of the insulator's calculated gap), mostly too low. That missed our marks, but beat predicting no change between like cases. Against 36 measured valence offsets at insulators, HSE06 was 0.73 eV off on average (36% of their size), mostly too low. That missed our marks, but beat predicting no change between like cases. HSE06's isotropic hyperfine couplings were a median of 22% from 9 measured ones. That missed our marks, but beat predicting no change between like cases. For SiO₂ on relaxed Si₀.₅Ge₀.₅(001), the HSE06 barrier for electrons from Si₀.₅Ge₀.₅ into amorphous SiO₂, as a mean over its interfaces, is 0.82 eV (27%) under one laboratory's measurement. "}, {"for": ["75%: a vacancy of O, with Si₀.₂₅Ge₀.₇₅"], "about": "Plane-wave PAW DFT, with waves that fade out about a cutoff of 510 eV and end at 561, the one k-point (¼, ¼, ¼) and 0.01 eV of Gaussian smearing. The meta-GGA r²SCAN and the screened hybrid HSE06 each relaxed all the atoms, at a fixed lattice. The learned potential PET-MAD proposed the forms. Each defect is in its lowest held charge, and a group such as OH is whole unless a note says otherwise. A layer's band edges are calculated apart, in the same functional on a k-mesh, and lined up by the potential at its inner atoms. They are the bulk material's, and lack a thin layer's confinement, though a monolayer's are those of the lone sheet. A crystal's have r²SCAN's shift from spin–orbit coupling, which nothing else has, and a glass's lie in the tails of its bands. Against 10 measured activation energies of H₂'s reaction with dangling bonds and of the H's loss, with zero-point terms, HSE06 was 0.35 eV off on average (16% of their size). That missed our marks, but beat predicting no change between like cases. The others' mean misses were: HISS 0.36 eV (17%), r²SCAN 0.39 eV (18%). At the Si and Ge of a channel, its barriers counted from H₂ in the gas were on average 0.33 eV too low (21%), and its energies to free an H atom 0.48 eV too high (18%). Some of the measured barriers count from H₂ dissolved in the oxide, which could move that first error by 0.1 eV (6%) either way. Those are all in Si, SiGe, SiC or SiO₂, and no other material's, passivant's or step's energy was checked. r²SCAN's anharmonic X–H stretches were on average 2.6% from 12 measured ones, some of them on free surfaces. That failed our check, as it did no better between like cases than predicting no change. Against 10 measured levels of dangling bonds at Si and SiC under SiO₂, HSE06 was 0.58 eV off on average (28% of the gap). That failed our check, as it did no better between like cases than predicting no change. On Si its +1/0 levels were on average 0.31 eV too low (28%), and its 0/−1 levels 0.13 eV too high (12%). On SiC those of a C adatom over a second-layer C, which may not be the measured centre, were 2.01 eV too high (62%). Against 46 measured levels of main-group defects in bulk crystals, placed in the middle of such stacks' channels, HSE06 gave a value for 43, and was 0.13 eV off on average (7% of the gap). That missed our marks, but beat predicting no change between like cases. Against 24 measured levels of transition metals placed likewise, HSE06 was 0.18 eV off on average (13% of the gap). That passed our check. Against 9 measured levels in insulators, which are less surely assigned, HSE06 gave a value for 7, and was 0.54 eV off on average (8% of the insulator's calculated gap), mostly too low. That missed our marks, but beat predicting no change between like cases. Against 36 measured valence offsets at insulators, HSE06 was 0.73 eV off on average (36% of their size), mostly too low. That missed our marks, but beat predicting no change between like cases. HSE06's isotropic hyperfine couplings were a median of 22% from 9 measured ones. That missed our marks, but beat predicting no change between like cases. For SiO₂ on relaxed Si₀.₂₅Ge₀.₇₅(001), the HSE06 barrier for electrons from Si₀.₂₅Ge₀.₇₅ into amorphous SiO₂, as a mean over its interfaces, is 0.81 eV (26%) under one laboratory's measurement. On SiO₂ on relaxed Si₀.₂₅Ge₀.₇₅(001): The alloy's order has two planes of pure Ge and two of half Ge in turn, which a trend with depth will follow."}], "members": [{"member": "50%: a vacancy of O, with Si₀.₅Ge₀.₅", "note": "At mid-gap HSE06 has the charge 0 when bare, and +1 with the passivant.", "HSE06": -2.93, "HISS": -3.23, "r²SCAN": -3.07}, {"member": "75%: a vacancy of O, with Si₀.₂₅Ge₀.₇₅", "note": "At mid-gap HSE06 has the charge 0 when bare, and −1 with the passivant.", "HSE06": -2.95, "HISS": -3.22, "r²SCAN": -3.14}], "agreement": {"margin": 0.05, "all methods": {"on_each_member's_sign": {"agree": 2, "disagree": 0}, "on_each_pair's_order": {"agree": 0, "disagree": 0, "too_close_to_tell": 1}}, "HISS against HSE06": {"on_each_member's_sign": {"agree": 2, "disagree": 0}, "on_each_pair's_order": {"agree": 0, "disagree": 0, "too_close_to_tell": 1}, "mean_difference": -0.285, "mean_absolute_difference_as_percent_of_the_mean_size": 9.7, "mean_absolute_difference_in_changes_between_members_as_percent_of_their_mean_size": null}, "r²SCAN against HSE06": {"on_each_member's_sign": {"agree": 2, "disagree": 0}, "on_each_pair's_order": {"agree": 0, "disagree": 0, "too_close_to_tell": 1}, "mean_difference": -0.165, "mean_absolute_difference_as_percent_of_the_mean_size": 5.6, "mean_absolute_difference_in_changes_between_members_as_percent_of_their_mean_size": null}}}, {"quantity": "the level +1/0 with the passivant, in eV over the valence edge of the material that each member names", "methods_and_checks": [{"for": ["50%: a vacancy of O, with Si₀.₅Ge₀.₅"], "about": "Plane-wave PAW DFT, with waves that fade out about a cutoff of 510 eV and end at 561, the one k-point (¼, ¼, ¼) and 0.01 eV of Gaussian smearing. The meta-GGA r²SCAN and the screened hybrid HSE06 each relaxed all the atoms, at a fixed lattice. The learned potential PET-MAD proposed the forms. Each defect is in its lowest held charge, and a group such as OH is whole unless a note says otherwise. A layer's band edges are calculated apart, in the same functional on a k-mesh, and lined up by the potential at its inner atoms. They are the bulk material's, and lack a thin layer's confinement, though a monolayer's are those of the lone sheet. A crystal's have r²SCAN's shift from spin–orbit coupling, which nothing else has, and a glass's lie in the tails of its bands. Against 10 measured activation energies of H₂'s reaction with dangling bonds and of the H's loss, with zero-point terms, HSE06 was 0.35 eV off on average (16% of their size). That missed our marks, but beat predicting no change between like cases. The others' mean misses were: HISS 0.36 eV (17%), r²SCAN 0.39 eV (18%). At the Si and Ge of a channel, its barriers counted from H₂ in the gas were on average 0.33 eV too low (21%), and its energies to free an H atom 0.48 eV too high (18%). Some of the measured barriers count from H₂ dissolved in the oxide, which could move that first error by 0.1 eV (6%) either way. Those are all in Si, SiGe, SiC or SiO₂, and no other material's, passivant's or step's energy was checked. r²SCAN's anharmonic X–H stretches were on average 2.6% from 12 measured ones, some of them on free surfaces. That failed our check, as it did no better between like cases than predicting no change. Against 10 measured levels of dangling bonds at Si and SiC under SiO₂, HSE06 was 0.58 eV off on average (28% of the gap). That failed our check, as it did no better between like cases than predicting no change. On Si its +1/0 levels were on average 0.31 eV too low (28%), and its 0/−1 levels 0.13 eV too high (12%). On SiC those of a C adatom over a second-layer C, which may not be the measured centre, were 2.01 eV too high (62%). Against 46 measured levels of main-group defects in bulk crystals, placed in the middle of such stacks' channels, HSE06 gave a value for 43, and was 0.13 eV off on average (7% of the gap). That missed our marks, but beat predicting no change between like cases. Against 24 measured levels of transition metals placed likewise, HSE06 was 0.18 eV off on average (13% of the gap). That passed our check. Against 9 measured levels in insulators, which are less surely assigned, HSE06 gave a value for 7, and was 0.54 eV off on average (8% of the insulator's calculated gap), mostly too low. That missed our marks, but beat predicting no change between like cases. Against 36 measured valence offsets at insulators, HSE06 was 0.73 eV off on average (36% of their size), mostly too low. That missed our marks, but beat predicting no change between like cases. HSE06's isotropic hyperfine couplings were a median of 22% from 9 measured ones. That missed our marks, but beat predicting no change between like cases. For SiO₂ on relaxed Si₀.₅Ge₀.₅(001), the HSE06 barrier for electrons from Si₀.₅Ge₀.₅ into amorphous SiO₂, as a mean over its interfaces, is 0.82 eV (27%) under one laboratory's measurement. "}, {"for": ["75%: a vacancy of O, with Si₀.₂₅Ge₀.₇₅"], "about": "Plane-wave PAW DFT, with waves that fade out about a cutoff of 510 eV and end at 561, the one k-point (¼, ¼, ¼) and 0.01 eV of Gaussian smearing. The meta-GGA r²SCAN and the screened hybrid HSE06 each relaxed all the atoms, at a fixed lattice. The learned potential PET-MAD proposed the forms. Each defect is in its lowest held charge, and a group such as OH is whole unless a note says otherwise. A layer's band edges are calculated apart, in the same functional on a k-mesh, and lined up by the potential at its inner atoms. They are the bulk material's, and lack a thin layer's confinement, though a monolayer's are those of the lone sheet. A crystal's have r²SCAN's shift from spin–orbit coupling, which nothing else has, and a glass's lie in the tails of its bands. Against 10 measured activation energies of H₂'s reaction with dangling bonds and of the H's loss, with zero-point terms, HSE06 was 0.35 eV off on average (16% of their size). That missed our marks, but beat predicting no change between like cases. The others' mean misses were: HISS 0.36 eV (17%), r²SCAN 0.39 eV (18%). At the Si and Ge of a channel, its barriers counted from H₂ in the gas were on average 0.33 eV too low (21%), and its energies to free an H atom 0.48 eV too high (18%). Some of the measured barriers count from H₂ dissolved in the oxide, which could move that first error by 0.1 eV (6%) either way. Those are all in Si, SiGe, SiC or SiO₂, and no other material's, passivant's or step's energy was checked. r²SCAN's anharmonic X–H stretches were on average 2.6% from 12 measured ones, some of them on free surfaces. That failed our check, as it did no better between like cases than predicting no change. Against 10 measured levels of dangling bonds at Si and SiC under SiO₂, HSE06 was 0.58 eV off on average (28% of the gap). That failed our check, as it did no better between like cases than predicting no change. On Si its +1/0 levels were on average 0.31 eV too low (28%), and its 0/−1 levels 0.13 eV too high (12%). On SiC those of a C adatom over a second-layer C, which may not be the measured centre, were 2.01 eV too high (62%). Against 46 measured levels of main-group defects in bulk crystals, placed in the middle of such stacks' channels, HSE06 gave a value for 43, and was 0.13 eV off on average (7% of the gap). That missed our marks, but beat predicting no change between like cases. Against 24 measured levels of transition metals placed likewise, HSE06 was 0.18 eV off on average (13% of the gap). That passed our check. Against 9 measured levels in insulators, which are less surely assigned, HSE06 gave a value for 7, and was 0.54 eV off on average (8% of the insulator's calculated gap), mostly too low. That missed our marks, but beat predicting no change between like cases. Against 36 measured valence offsets at insulators, HSE06 was 0.73 eV off on average (36% of their size), mostly too low. That missed our marks, but beat predicting no change between like cases. HSE06's isotropic hyperfine couplings were a median of 22% from 9 measured ones. That missed our marks, but beat predicting no change between like cases. For SiO₂ on relaxed Si₀.₂₅Ge₀.₇₅(001), the HSE06 barrier for electrons from Si₀.₂₅Ge₀.₇₅ into amorphous SiO₂, as a mean over its interfaces, is 0.81 eV (26%) under one laboratory's measurement. On SiO₂ on relaxed Si₀.₂₅Ge₀.₇₅(001): The alloy's order has two planes of pure Ge and two of half Ge in turn, which a trend with depth will follow."}], "members": [{"member": "50%: a vacancy of O, with Si₀.₅Ge₀.₅", "note": "In HSE06 these two charges are never the lowest together.", "HSE06": 0.52, "HISS": 0.7, "TASK": 0.04, "r²SCAN": 0.26}, {"member": "75%: a vacancy of O, with Si₀.₂₅Ge₀.₇₅", "HSE06": 0.41, "HISS": 0.59, "TASK": -0.1, "r²SCAN": 0.16}], "agreement": {"margin": 0.05, "HISS against HSE06": {"on_each_member's_sign": {"agree": 2, "disagree": 0}, "on_each_pair's_order": {"agree": 1, "disagree": 0}, "mean_difference": 0.18, "mean_absolute_difference_as_percent_of_the_mean_size": 38.7, "mean_absolute_difference_in_changes_between_members_as_percent_of_their_mean_size": 0.0}, "TASK against HSE06": {"on_each_member's_sign": {"agree": 0, "disagree": 1, "too_close_to_tell": 1}, "on_each_pair's_order": {"agree": 1, "disagree": 0}, "mean_difference": -0.495, "mean_absolute_difference_as_percent_of_the_mean_size": 106.5, "mean_absolute_difference_in_changes_between_members_as_percent_of_their_mean_size": 27.3}, "r²SCAN against HSE06": {"on_each_member's_sign": {"agree": 2, "disagree": 0}, "on_each_pair's_order": {"agree": 1, "disagree": 0}, "mean_difference": -0.255, "mean_absolute_difference_as_percent_of_the_mean_size": 54.8, "mean_absolute_difference_in_changes_between_members_as_percent_of_their_mean_size": 9.1}}}, {"quantity": "the level 0/−1 with the passivant, in eV over the valence edge of the material that each member names", "methods_and_checks": [{"for": ["50%: a vacancy of O, with Si₀.₅Ge₀.₅"], "about": "Plane-wave PAW DFT, with waves that fade out about a cutoff of 510 eV and end at 561, the one k-point (¼, ¼, ¼) and 0.01 eV of Gaussian smearing. The meta-GGA r²SCAN and the screened hybrid HSE06 each relaxed all the atoms, at a fixed lattice. The learned potential PET-MAD proposed the forms. Each defect is in its lowest held charge, and a group such as OH is whole unless a note says otherwise. A layer's band edges are calculated apart, in the same functional on a k-mesh, and lined up by the potential at its inner atoms. They are the bulk material's, and lack a thin layer's confinement, though a monolayer's are those of the lone sheet. A crystal's have r²SCAN's shift from spin–orbit coupling, which nothing else has, and a glass's lie in the tails of its bands. Against 10 measured activation energies of H₂'s reaction with dangling bonds and of the H's loss, with zero-point terms, HSE06 was 0.35 eV off on average (16% of their size). That missed our marks, but beat predicting no change between like cases. The others' mean misses were: HISS 0.36 eV (17%), r²SCAN 0.39 eV (18%). At the Si and Ge of a channel, its barriers counted from H₂ in the gas were on average 0.33 eV too low (21%), and its energies to free an H atom 0.48 eV too high (18%). Some of the measured barriers count from H₂ dissolved in the oxide, which could move that first error by 0.1 eV (6%) either way. Those are all in Si, SiGe, SiC or SiO₂, and no other material's, passivant's or step's energy was checked. r²SCAN's anharmonic X–H stretches were on average 2.6% from 12 measured ones, some of them on free surfaces. That failed our check, as it did no better between like cases than predicting no change. Against 10 measured levels of dangling bonds at Si and SiC under SiO₂, HSE06 was 0.58 eV off on average (28% of the gap). That failed our check, as it did no better between like cases than predicting no change. On Si its +1/0 levels were on average 0.31 eV too low (28%), and its 0/−1 levels 0.13 eV too high (12%). On SiC those of a C adatom over a second-layer C, which may not be the measured centre, were 2.01 eV too high (62%). Against 46 measured levels of main-group defects in bulk crystals, placed in the middle of such stacks' channels, HSE06 gave a value for 43, and was 0.13 eV off on average (7% of the gap). That missed our marks, but beat predicting no change between like cases. Against 24 measured levels of transition metals placed likewise, HSE06 was 0.18 eV off on average (13% of the gap). That passed our check. Against 9 measured levels in insulators, which are less surely assigned, HSE06 gave a value for 7, and was 0.54 eV off on average (8% of the insulator's calculated gap), mostly too low. That missed our marks, but beat predicting no change between like cases. Against 36 measured valence offsets at insulators, HSE06 was 0.73 eV off on average (36% of their size), mostly too low. That missed our marks, but beat predicting no change between like cases. HSE06's isotropic hyperfine couplings were a median of 22% from 9 measured ones. That missed our marks, but beat predicting no change between like cases. For SiO₂ on relaxed Si₀.₅Ge₀.₅(001), the HSE06 barrier for electrons from Si₀.₅Ge₀.₅ into amorphous SiO₂, as a mean over its interfaces, is 0.82 eV (27%) under one laboratory's measurement. "}, {"for": ["75%: a vacancy of O, with Si₀.₂₅Ge₀.₇₅"], "about": "Plane-wave PAW DFT, with waves that fade out about a cutoff of 510 eV and end at 561, the one k-point (¼, ¼, ¼) and 0.01 eV of Gaussian smearing. The meta-GGA r²SCAN and the screened hybrid HSE06 each relaxed all the atoms, at a fixed lattice. The learned potential PET-MAD proposed the forms. Each defect is in its lowest held charge, and a group such as OH is whole unless a note says otherwise. A layer's band edges are calculated apart, in the same functional on a k-mesh, and lined up by the potential at its inner atoms. They are the bulk material's, and lack a thin layer's confinement, though a monolayer's are those of the lone sheet. A crystal's have r²SCAN's shift from spin–orbit coupling, which nothing else has, and a glass's lie in the tails of its bands. Against 10 measured activation energies of H₂'s reaction with dangling bonds and of the H's loss, with zero-point terms, HSE06 was 0.35 eV off on average (16% of their size). That missed our marks, but beat predicting no change between like cases. The others' mean misses were: HISS 0.36 eV (17%), r²SCAN 0.39 eV (18%). At the Si and Ge of a channel, its barriers counted from H₂ in the gas were on average 0.33 eV too low (21%), and its energies to free an H atom 0.48 eV too high (18%). Some of the measured barriers count from H₂ dissolved in the oxide, which could move that first error by 0.1 eV (6%) either way. Those are all in Si, SiGe, SiC or SiO₂, and no other material's, passivant's or step's energy was checked. r²SCAN's anharmonic X–H stretches were on average 2.6% from 12 measured ones, some of them on free surfaces. That failed our check, as it did no better between like cases than predicting no change. Against 10 measured levels of dangling bonds at Si and SiC under SiO₂, HSE06 was 0.58 eV off on average (28% of the gap). That failed our check, as it did no better between like cases than predicting no change. On Si its +1/0 levels were on average 0.31 eV too low (28%), and its 0/−1 levels 0.13 eV too high (12%). On SiC those of a C adatom over a second-layer C, which may not be the measured centre, were 2.01 eV too high (62%). Against 46 measured levels of main-group defects in bulk crystals, placed in the middle of such stacks' channels, HSE06 gave a value for 43, and was 0.13 eV off on average (7% of the gap). That missed our marks, but beat predicting no change between like cases. Against 24 measured levels of transition metals placed likewise, HSE06 was 0.18 eV off on average (13% of the gap). That passed our check. Against 9 measured levels in insulators, which are less surely assigned, HSE06 gave a value for 7, and was 0.54 eV off on average (8% of the insulator's calculated gap), mostly too low. That missed our marks, but beat predicting no change between like cases. Against 36 measured valence offsets at insulators, HSE06 was 0.73 eV off on average (36% of their size), mostly too low. That missed our marks, but beat predicting no change between like cases. HSE06's isotropic hyperfine couplings were a median of 22% from 9 measured ones. That missed our marks, but beat predicting no change between like cases. For SiO₂ on relaxed Si₀.₂₅Ge₀.₇₅(001), the HSE06 barrier for electrons from Si₀.₂₅Ge₀.₇₅ into amorphous SiO₂, as a mean over its interfaces, is 0.81 eV (26%) under one laboratory's measurement. On SiO₂ on relaxed Si₀.₂₅Ge₀.₇₅(001): The alloy's order has two planes of pure Ge and two of half Ge in turn, which a trend with depth will follow."}], "members": [{"member": "50%: a vacancy of O, with Si₀.₅Ge₀.₅", "note": "In HSE06 these two charges are never the lowest together.", "HSE06": 0.49, "HISS": 0.79, "TASK": 0.42, "r²SCAN": 0.31}, {"member": "75%: a vacancy of O, with Si₀.₂₅Ge₀.₇₅", "HSE06": 0.41, "HISS": 0.69, "TASK": 0.4, "r²SCAN": 0.24}], "agreement": {"margin": 0.05, "HISS against HSE06": {"on_each_member's_sign": {"agree": 2, "disagree": 0}, "on_each_pair's_order": {"agree": 1, "disagree": 0}, "mean_difference": 0.29, "mean_absolute_difference_as_percent_of_the_mean_size": 64.4, "mean_absolute_difference_in_changes_between_members_as_percent_of_their_mean_size": 25.0}, "TASK against HSE06": {"on_each_member's_sign": {"agree": 2, "disagree": 0}, "on_each_pair's_order": {"agree": 0, "disagree": 0, "too_close_to_tell": 1}, "mean_difference": -0.04, "mean_absolute_difference_as_percent_of_the_mean_size": 8.9, "mean_absolute_difference_in_changes_between_members_as_percent_of_their_mean_size": 75.0}, "r²SCAN against HSE06": {"on_each_member's_sign": {"agree": 2, "disagree": 0}, "on_each_pair's_order": {"agree": 1, "disagree": 0}, "mean_difference": -0.175, "mean_absolute_difference_as_percent_of_the_mean_size": 38.9, "mean_absolute_difference_in_changes_between_members_as_percent_of_their_mean_size": 12.5}}}]}